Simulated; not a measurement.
{"material": "amorphous Ge₁₉Se₄₇S₂₂Te₁₂", "family": "selector and phase-change alloys", "design": {"base": "Se", "second": "Te", "second_percent": 12, "third": "Ge", "third_percent": 19, "fourth": "S", "fourth_percent": 22}, "nominal_atomic_percent": {"Ge": 19.0, "S": 22.0, "Se": 47.0, "Te": 12.0}, "method": "One cell of this glass, which learned potentials quenched from the melt and DFT then relaxed. One cell's values scatter about the glass's. The melts were cooled under a load, which was chosen to bring six trial glasses near their measured densities. So fast a quench leaves more disorder than a real glass has, and the composition may really crystallise or unmix. VASP then calculated the cells in r²SCAN+rVV10 at one k-point, without spin. A learned potential proposes how the ions follow a strain or a field, and directions in which it slides are pinned. That can leave one cell's modulus a fifth too high. The moduli are Voigt's averages, an upper bound. Neighbours are counted within 0.4 Å of the sum of their covalent radii but not across four-membered rings, and their means are over the atoms. The mean bond length averages each kind of bond's median. The formation energy is from the elements' crystals and molecules, with no correction. The electrons' responses are plain r²SCAN's. The spectrum is of independent electrons on a finer mesh, with the empty bands raised by HSE06's shift. Tauc's line is fitted where α is 100,000 to 400,000 per cm. The index is at 1550 nm, from that spectrum alone. The index leaves out the defects' absorption, below the Tauc gap or under 0.25 eV in r²SCAN. A nearly gapless cell's index can be a fifth from the others'.", "check_against_measurements": {"summary": "Against measurements on chalcogenide films and glasses, this method's mean error, and its root-mean-square error in a change, were: density 3% low and 4% (32 cases, and 1 with no value); Young's modulus 14% low and 20% (32 cases); index 7% high and 11% (18 cases); dielectric constant κ 4% high and 24% (8 cases, and 2 with no value); Tauc gap 22% low and 29% (27 cases). Over amorphous materials of all sorts, they were 1% high and 2% for 50 bond lengths, and 1% high and 13% for 53 coordination numbers. Between like materials the Tauc gap did no better than predicting no change. There were too few cases to judge dielectric constant κ. No formation energy or thermal conductivity was compared.", "properties": {"density": {"bar": "met", "least_change_taken_as_resolved": "10%"}, "Young's modulus": {"bar": "missed, with an error in a change of 20%, against a bar of 13% and 44% for predicting no change", "least_change_taken_as_resolved": "22%"}, "refractive index": {"bar": "missed, with an error in a change of 11%, against a bar of 3.5% and 22% for predicting no change", "least_change_taken_as_resolved": "13%"}, "mean bond length": {"bar": "missed, with an error in a change of 2.7% among films, against a bar of 2% and 22% for predicting no change", "least_change_taken_as_resolved": "4%"}, "mean coordination number": {"bar": "missed, with an error in a change of 13% (15% among films), against a bar of 10% and 69% for predicting no change", "least_change_taken_as_resolved": "17%"}}, "failed": {"Tauc gap, between like materials": "an error in a change of 29%, against a bar of 9% and 24% for predicting no change"}}, "atoms_in_the_cell": {"Ge": 19, "S": 22, "Se": 47, "Te": 12}, "density_g_per_cm3": 3.989, "youngs_modulus_gpa": 12.703, "mean_coordination": 2.38, "mean_bond_length_angstrom": 2.358, "formation_energy_ev_per_atom": -0.107, "static_dielectric_constant": 7.927, "refractive_index": 2.471, "tauc_gap_ev": 1.681, "bulk_modulus_gpa": 10.869, "shear_modulus_gpa": 4.866, "electronic_dielectric_constant": 6.036, "hse06_gap_between_levels_at_gamma_ev": 1.855, "failures": [], "structure_from_the_learned_potential": {"cubic_cell_side_angstrom": 14.463, "positions_angstrom": {"Ge": [[4.159, 13.181, 1.062], [7.268, 8.245, 1.843], [7.786, 5.075, 7.792], [3.429, 0.536, 10.992], [10.285, 7.246, 7.434], [13.972, 13.588, 4.819], [13.487, 10.069, 0.803], [12.151, 6.187, 10.589], [6.679, 13.138, 6.162], [4.592, 4.724, 7.446], [4.984, 12.849, 8.684], [5.508, 1.3, 0.499], [1.338, 11.891, 3.059], [2.191, 6.64, 6.322], [0.491, 8.436, 12.287], [11.519, 12.225, 13.061], [7.657, 6.494, 13.912], [8.767, 6.898, 10.527], [13.588, 11.085, 10.28]], "S": [[10.599, 7.26, 11.782], [12.522, 2.567, 10.118], [3.207, 14.151, 8.942], [11.969, 6.097, 8.383], [3.638, 11.679, 13.937], [5.995, 6.407, 7.865], [7.163, 3.064, 7.101], [12.475, 13.279, 8.261], [8.697, 4.789, 9.804], [3.345, 0.768, 0.642], [6.945, 13.844, 8.295], [11.586, 4.001, 2.491], [2.564, 5.323, 8.083], [9.259, 5.659, 6.244], [5.396, 14.346, 11.872], [12.007, 9.619, 2.42], [0.913, 10.519, 11.514], [5.192, 11.436, 10.423], [13.299, 12.095, 14.38], [0.134, 4.138, 4.229], [5.95, 6.714, 0.862], [13.857, 13.277, 9.794]], "Se": [[8.799, 8.482, 8.782], [6.199, 1.791, 12.677], [10.789, 12.817, 3.022], [9.562, 1.046, 8.49], [6.304, 0.519, 4.691], [11.582, 13.591, 5.063], [1.523, 14.204, 12.181], [2.627, 7.932, 13.232], [8.279, 11.562, 5.417], [4.703, 4.217, 5.108], [3.641, 12.383, 3.232], [0.171, 0.791, 6.388], [13.697, 4.562, 13.969], [2.555, 5.591, 13.42], [0.005, 6.783, 10.652], [12.582, 3.209, 4.306], [11.217, 8.695, 5.827], [1.213, 5.069, 0.787], [5.749, 3.194, 1.86], [0.565, 1.896, 12.518], [11.582, 4.013, 11.468], [5.418, 2.816, 8.57], [4.575, 12.038, 6.498], [3.089, 5.762, 4.285], [11.482, 10.7, 11.245], [6.463, 13.706, 1.138], [7.858, 7.844, 4.099], [4.887, 9.413, 9.611], [11.783, 0.032, 12.454], [11.792, 10.548, 7.125], [9.224, 7.898, 0.532], [3.476, 2.917, 10.838], [8.368, 4.258, 13.649], [8.383, 12.986, 12.338], [13.147, 8.277, 13.768], [1.248, 9.992, 1.601], [10.414, 13.264, 8.969], [6.217, 10.345, 1.835], [14.339, 6.977, 6.2], [9.425, 11.841, 14.114], [0.118, 13.85, 2.537], [0.391, 8.008, 4.099], [6.891, 7.399, 11.848], [1.496, 2.63, 3.374], [0.528, 11.473, 5.23], [3.216, 8.772, 6.31], [13.632, 9.657, 8.385]], "Te": [[6.519, 9.63, 5.292], [2.498, 9.573, 8.621], [11.461, 2.499, 7.908], [2.424, 1.579, 5.5], [8.269, 3.552, 1.694], [5.738, 10.509, 13.756], [9.691, 0.528, 2.059], [0.941, 2.938, 10.219], [12.8, 7.345, 2.789], [12.476, 2.664, 0.666], [8.663, 1.46, 4.461], [9.335, 0.854, 12.66]]}}, "structure_relaxed_by_dft": {"cubic_cell_side_angstrom": 14.503, "positions_angstrom": {"Ge": [[4.15, 13.173, 1.065], [7.366, 8.271, 1.886], [7.805, 5.059, 7.83], [3.46, 0.545, 11.022], [10.341, 7.213, 7.474], [14.063, 13.719, 4.854], [13.498, 10.14, 0.793], [12.174, 6.179, 10.645], [6.649, 13.1, 6.14], [4.603, 4.776, 7.454], [4.98, 12.849, 8.715], [5.409, 1.324, 0.493], [1.34, 11.937, 3.096], [2.16, 6.695, 6.297], [0.463, 8.474, 12.311], [11.584, 12.303, 13.06], [7.625, 6.525, 13.955], [8.809, 6.873, 10.58], [13.621, 11.134, 10.282]], "S": [[10.63, 7.252, 11.848], [12.534, 2.578, 10.086], [3.246, 14.222, 8.947], [12.021, 6.052, 8.427], [3.717, 11.494, 14.114], [6.041, 6.436, 7.922], [7.167, 3.059, 7.091], [12.48, 13.302, 8.26], [8.713, 4.761, 9.852], [3.266, 0.714, 0.617], [6.991, 13.734, 8.296], [11.658, 3.988, 2.613], [2.573, 5.413, 8.085], [9.298, 5.625, 6.285], [5.423, 14.386, 11.922], [11.981, 9.648, 2.389], [0.926, 10.544, 11.503], [5.007, 11.445, 10.488], [13.354, 12.179, 14.412], [0.265, 4.175, 4.181], [5.917, 6.888, 0.841], [13.876, 13.337, 9.795]], "Se": [[8.865, 8.454, 8.829], [6.174, 1.816, 12.735], [10.894, 12.856, 3.12], [9.55, 1.026, 8.517], [6.272, 0.49, 4.739], [11.68, 13.796, 5.109], [1.512, 14.217, 12.147], [2.595, 7.955, 13.275], [8.25, 11.581, 5.28], [4.738, 4.339, 5.104], [3.663, 12.391, 3.245], [0.239, 0.877, 6.418], [13.684, 4.603, 14.051], [2.541, 5.609, 13.438], [14.482, 6.801, 10.705], [12.796, 3.182, 4.343], [11.254, 8.69, 5.869], [1.232, 5.041, 0.766], [5.674, 3.183, 1.914], [0.536, 1.844, 12.517], [11.622, 4.003, 11.491], [5.408, 2.813, 8.517], [4.566, 11.973, 6.56], [3.132, 5.881, 4.268], [11.52, 10.75, 11.26], [6.435, 13.793, 1.116], [7.922, 7.846, 4.151], [4.772, 9.432, 9.644], [11.83, 0.068, 12.387], [11.727, 10.55, 7.198], [9.319, 7.696, 0.613], [3.456, 2.924, 10.883], [8.157, 4.236, 13.642], [8.427, 13.04, 12.391], [13.167, 8.333, 13.805], [1.218, 10.046, 1.625], [10.42, 13.262, 8.958], [6.778, 10.542, 1.679], [14.334, 7.043, 6.223], [9.519, 11.894, 14.153], [0.166, 13.928, 2.565], [0.299, 8.106, 4.107], [6.953, 7.504, 11.886], [1.638, 2.628, 3.385], [0.53, 11.576, 5.286], [3.167, 8.849, 6.286], [13.693, 9.743, 8.354]], "Te": [[6.616, 9.533, 5.491], [2.406, 9.648, 8.586], [11.452, 2.44, 7.9], [2.516, 1.649, 5.566], [8.176, 3.507, 1.613], [5.934, 10.657, 13.778], [9.691, 0.418, 2.101], [0.941, 2.896, 10.236], [12.777, 7.387, 2.755], [12.488, 2.712, 0.716], [8.667, 1.356, 4.482], [9.386, 0.844, 12.717]]}}, "run_times": ["melt and quench on a learned NEP in LAMMPS, and an anneal on PET-MAD-S 1.6, 6 runs (100 atoms): 669 to 702 s each on 4 vCPUs (Intel Xeon).", "r²SCAN+rVV10 relaxation in VASP, 6 runs (100 atoms): 586 to 2,156 s each on 16 vCPUs (AMD EPYC, Intel Xeon).", "r²SCAN response to a field in VASP, 4 runs (100 atoms): 1,175 to 2,060 s each on 16 vCPUs (AMD EPYC, Intel Xeon).", "r²SCAN+rVV10 force constants in VASP, 4 runs (100 atoms): 588 to 772 s each on 16 vCPUs (AMD EPYC, Intel Xeon).", "r²SCAN+rVV10 elastic constants in VASP, 6 runs (100 atoms): 886 to 1,563 s each on 16 vCPUs (AMD EPYC, Intel Xeon).", "HSE06 levels in VASP, 4 runs (100 atoms): 143 to 234 s each on 16 vCPUs (AMD EPYC, Intel Xeon).", "r²SCAN optical spectrum in VASP, 4 runs (100 atoms): 393 to 608 s each on 16 vCPUs (AMD EPYC, Intel Xeon)."]}